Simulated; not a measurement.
{"material": "amorphous Al₇₁Ti₂₉ oxide", "nominal_atomic_percent": {"Al": 26.84, "O": 62.19, "Ti": 10.96}, "how_its_cells_were_made": "The learned potential PET-MAD-S 1.6 cooled 6 melts of about 100 atoms (starting temperature 3000 to 3600 K) at 65 to 79 K/ps, with its pressure corrected to DFT's, to 45% of their starting temperature, and then to 300 K in a few ps. VASP, in r²SCAN+rVV10 without spin, then relaxed each glass's atoms and volume at 0 K. Springs kept the hot anions from pairing. So fast a quench leaves more disorder than a real glass has, and the composition may really crystallise or unmix.", "cell": "Number 1 of 6. One cell's values scatter about the glass's.", "atoms_in_the_cell": {"Al": 26, "O": 61, "Ti": 11}, "structure": {"method": "A learned potential's quench, last relaxed in r²SCAN+rVV10 by our DFT code.", "cubic_cell_side_angstrom": 10.122, "positions_angstrom": {"Al": [[3.36, 5.16, 9.33], [3.37, 0.02, 3.94], [0.01, 0.2, 7.7], [9.31, 7.72, 1.13], [9.04, 5.08, 6.99], [2.37, 9.65, 8.63], [8.51, 4.67, 1.68], [9.51, 3.2, 4.52], [3.77, 0.62, 0.55], [5.54, 6.24, 5.21], [3.57, 4.42, 6.28], [1.28, 3.06, 0.76], [0.96, 7.47, 6.8], [7.05, 9.98, 1.09], [6.22, 4.42, 7.71], [7.64, 7.14, 8.82], [6.83, 2.55, 3.21], [2.21, 1.8, 5.68], [6.47, 9.8, 3.79], [1.77, 4.29, 3.68], [3.77, 2.42, 2.88], [0.15, 0.11, 4.21], [0.23, 5.44, 9.42], [2.6, 2.22, 8.46], [3.69, 7.16, 7.52], [4.86, 8.21, 9.81]], "O": [[2.97, 8.48, 3.33], [10.0, 8.9, 6.66], [6.55, 7.56, 0.01], [0.05, 4.46, 0.89], [0.24, 6.13, 7.66], [3.79, 0.73, 2.31], [1.81, 6.21, 10.01], [1.94, 6.18, 2.77], [7.62, 8.39, 7.55], [0.48, 0.64, 2.56], [7.46, 9.83, 5.3], [6.88, 2.8, 7.92], [5.37, 4.78, 6.19], [9.0, 6.48, 2.35], [3.1, 4.85, 4.66], [4.19, 6.74, 9.13], [8.59, 3.69, 5.97], [2.26, 3.26, 2.31], [4.34, 7.53, 1.37], [0.85, 8.31, 1.39], [9.52, 8.58, 4.13], [8.73, 9.38, 0.94], [5.03, 4.34, 8.94], [8.34, 3.44, 3.04], [0.63, 9.61, 9.16], [1.56, 1.07, 7.42], [2.18, 3.68, 9.4], [5.03, 6.38, 3.56], [9.86, 1.96, 0.28], [3.07, 9.01, 0.03], [4.16, 7.18, 5.8], [7.57, 3.63, 0.34], [8.89, 1.35, 7.71], [6.68, 7.51, 5.42], [0.09, 4.84, 3.92], [6.91, 0.9, 2.58], [3.15, 2.85, 6.88], [4.84, 2.22, 0.2], [6.56, 2.24, 4.91], [6.74, 5.35, 1.68], [1.47, 7.06, 5.16], [6.68, 8.59, 2.51], [2.96, 5.5, 7.49], [1.16, 2.95, 4.84], [5.43, 9.88, 0.22], [9.08, 6.74, 9.81], [9.21, 1.41, 4.9], [4.02, 4.93, 0.96], [7.47, 5.66, 7.8], [6.14, 0.65, 7.15], [3.74, 0.8, 8.66], [4.97, 9.65, 4.74], [4.9, 8.6, 7.9], [3.58, 1.81, 4.5], [9.49, 4.06, 8.49], [2.32, 8.27, 7.54], [5.33, 3.2, 2.57], [1.79, 0.17, 4.91], [7.34, 1.07, 9.83], [2.07, 1.37, 0.31], [9.04, 6.45, 5.51]], "Ti": [[7.65, 1.73, 6.2], [10.1, 6.67, 3.94], [5.82, 9.08, 6.44], [5.91, 6.97, 2.0], [2.39, 7.35, 1.19], [0.35, 0.25, 0.86], [8.54, 2.63, 9.25], [5.48, 4.02, 0.76], [8.4, 8.23, 5.79], [5.79, 1.31, 8.93], [3.09, 6.92, 4.13]]}}, "density": {"method": "The volume that VASP's r²SCAN+rVV10 gave after the learned potential's quench.", "known_error": "It was 4% from the measured density (root mean square) in 45 oxide glasses and dense films.", "g_per_cm3": 3.53}, "thermal_conductivity": {"method": "Calculated by the harmonic theory of Allen and Feldman, in r²SCAN+rVV10 without spin, by our plane-wave PAW DFT code. That relaxed the cell's atoms again at its volume, to 0.003 eV/Å, and found its force constants by perturbation theory, at 500 eV and Γ. They were interpolated to 4×4×4 wavevectors, with the long-ranged forces of the Born charges. A mode's diffusivity sums its couplings to the others by the heat flux, and we gave that sum's delta function a Gaussian's standard deviation of 1.5 meV, which is four spacings of the lower half of the modes. The modes have Bose–Einstein statistics, and the structure is frozen at every temperature. Anharmonicity, the long free paths of sound waves, any electrons' heat and a film's interfaces are left out.", "known_error": "It usually reads low, and it failed its check on films. For about 55 bulk oxide glasses at room temperature, it gave a median 0.8 of the measured value, and 0.65 to 1.1 for eight in ten. About a quarter of those were measured as diffusivities, which we multiplied by our own heat capacities. For 19 oxide and nitride films the median was 0.8 too, but that range was 0.5 to 1.6, and it predicted the changes between one laboratory's films no better than assuming none. In–Zn and In–Ga–Zn oxides read 0.45 to 0.75, and no oxide of Hf or Zr could be checked. Other temperatures are nearly unchecked, and the cold values can be much lower still, as Si₃N₄'s was at 100 K.", "at_300_k_w_per_m_k": 1.47, "along_x_y_and_z_at_300_k_w_per_m_k": [1.45, 1.53, 1.43], "by_temperature_w_per_m_k": {"100 K": 0.561, "150 K": 0.89, "200 K": 1.14, "250 K": 1.33, "300 K": 1.47, "400 K": 1.65, "500 K": 1.75, "600 K": 1.81}}, "dielectric_response": {"method": "Perturbation theory in r²SCAN+rVV10 by our DFT code, on a shifted 2×2×2 mesh, with the ions' part from the harmonic modes at Γ. One soft mode can dominate that part in a cell.", "known_error": "These weren't themselves checked against measurements. In 356 oxide cells both constants were a median 2% above those of a method in VASP, whose static constant erred by about 25% against measured oxides. That one was 1.6 to 1.8 times too high for five of nine films with much La or Zr, and only 0.4 to 0.6 of the four highest measured constants, those of Nb₂O₅, SrTa₂O₆, LaLuO₃ and a bismuth borate.", "electronic_dielectric_constant": 3.75, "static_dielectric_constant": 16.7, "mean_born_charges_e": {"Al": 3.0, "O": -2.12, "Ti": 4.66}}, "run_times": ["r²SCAN+rVV10 relaxation, perturbation theory with a field and Allen–Feldman sums in our DFT code (98 atoms): 397 s on 16 vCPUs (AMD EPYC)."]}